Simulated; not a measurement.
{"formula": "Ag2S2O7", "space_group": "P-1", "property": "electronic permittivity and Born charges", "method": {"name": "HSE06 perturbation theory, with the ions held, on the structure from r²SCAN", "program": "dft", "known_error": "In our tests of HSE06 on 19 crystals without moments, the electronic permittivity was typically 2% from the measured one, and at worst 35% too low."}, "notes": ["The indices and the reflectance, at normal incidence, hold well below the gap and above the vibrations, and the polarisability is by Clausius and Mossotti's relation. A single permittivity is a mean over directions, and the single index and the reflectance follow from the mean electronic permittivity. The principal indices are listed lowest first, and the birefringence is their spread.", "Tensors have x along a and y in the plane of a and b, and a Born tensor is that of the atom at its site's listed position, with a row for each direction of the field. An element's sites are numbered in the structure's order.", "The structure's stability wasn't tested in HSE06.", "The remaining notes are on the crystal's structure and ground state.", "r²SCAN puts Cu's and Ag's filled d levels too high, so such a compound's gap is typically 0.8 to 1.5 eV too narrow, and can close."], "structure": {"cell": {"a": 6.783, "b": 6.818, "c": 6.924, "alpha": 87.13, "beta": 63.37, "gamma": 85.08}, "sites": [["Ag", "2i", 0.2022, 0.3806, 0.2889], ["Ag", "2i", 0.205, 0.8697, 0.9328], ["S", "2i", 0.2895, 0.3759, 0.777], ["S", "2i", 0.3012, 0.8766, 0.3793], ["O", "2i", 0.1431, 0.9025, 0.6031], ["O", "2i", 0.1612, 0.4405, 0.663], ["O", "2i", 0.1804, 0.2393, 0.9578], ["O", "2i", 0.2374, 0.7498, 0.2573], ["O", "2i", 0.3836, 0.5313, 0.8376], ["O", "2i", 0.3941, 0.0557, 0.2632], ["O", "2i", 0.4931, 0.2481, 0.5909]], "relaxed_in": "r²SCAN", "starting_structure": "a calculated one from the Materials Project"}, "values": {"electronic_permittivity": 2.87, "refractive_index": 1.7, "principal_refractive_indices": [1.678, 1.694, 1.714], "birefringence": 0.036, "reflectance_below_the_gap": 0.067, "electronic_polarisability_Å3_per_formula_unit": 13.1, "electronic_permittivity_tensor": [[2.89, -0.03, -0.01], [-0.03, 2.91, 0], [-0.01, 0, 2.82]], "born_charges_e": [{"site": "Ag1", "mean": 1.49, "tensor": [[1.54, 0.04, 0.13], [-0.05, 1.56, -0.02], [0.14, 0.01, 1.37]]}, {"site": "Ag2", "mean": 1.45, "tensor": [[1.38, 0.09, 0.07], [0.15, 1.48, 0], [0.03, -0.1, 1.5]]}, {"site": "S1", "mean": 3.72, "tensor": [[3.68, -0.26, -0.57], [0.07, 3.86, 0.09], [0.28, -0.35, 3.62]]}, {"site": "S2", "mean": 3.71, "tensor": [[3.75, 0.03, 0.19], [-0.21, 3.84, -0.29], [-0.55, 0.43, 3.54]]}, {"site": "O1", "mean": -1.4, "tensor": [[-1.11, 0.01, 0.3], [0.05, -0.95, -0.15], [0.26, -0.15, -2.15]]}, {"site": "O2", "mean": -1.43, "tensor": [[-1.93, 0.41, -0.53], [0.42, -1.05, 0.21], [-0.54, 0.2, -1.3]]}, {"site": "O3", "mean": -1.51, "tensor": [[-1.16, -0.33, 0.37], [-0.26, -1.61, 0.5], [0.15, 0.62, -1.77]]}, {"site": "O4", "mean": -1.42, "tensor": [[-1.5, -0.53, -0.6], [-0.31, -1.43, -0.19], [-0.35, -0.31, -1.34]]}, {"site": "O5", "mean": -1.44, "tensor": [[-1.36, -0.43, -0.05], [-0.62, -1.88, -0.25], [-0.19, -0.19, -1.07]]}, {"site": "O6", "mean": -1.42, "tensor": [[-1.1, -0.12, 0.14], [-0.27, -2.05, 0.59], [0.28, 0.34, -1.13]]}, {"site": "O7", "mean": -1.74, "tensor": [[-2.18, 1.1, 0.56], [1.05, -1.78, -0.49], [0.49, -0.5, -1.26]]}]}, "ground_state": {"method": "r²SCAN", "program": "dft", "energy_above_hull_meV_per_atom": 0, "magnetic_order": "none"}, "run_times": {"this_property": ["HSE06 single point (22 atoms, 12 k-points): 16 s on 16 vCPUs (AMD EPYC).", "HSE06 DFPT permittivity and Born charges with their ground state (22 atoms, 12 k-points): 5.3 min on 16 vCPUs (AMD EPYC).", "Together these used 89 vCPU-minutes."]}}